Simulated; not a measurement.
{"formula": "La4NiGa", "space_group": "C2/c", "property": "optical response and colour of a metal", "method": {"name": "r²SCAN", "program": "dft", "known_error": "In our tests on 21 metals, its reflectance near 633 nm missed the measured one by 4 percentage points in the median, but by 19 to 28 in copper, TiN and AuAl₂, and in an earlier test by 38 in VN."}, "notes": ["The spectrum is that of independent particles, without local fields or spin–orbit coupling. The free electrons' damping isn't calculated, but taken as 0.1 eV. The transitions between bands are smeared by 0.1 eV, and their lifetimes, which would smooth peaks and dips, are left out.", "A reflectance is a flat surface's at normal incidence, and the colour is that of its mirror reflection in daylight. They and ε are means over polarisations. The film is free-standing and has that mean ε, and the sunlight is AM1.5G. The sphere is far smaller than the wavelength, and a value for a range is a mean over photon energy.", "r²SCAN misplaces the f levels of La, so the transitions from or to them are unreliable.", "The lowest plasmon is taken as the first energy at which ε₁ rises through zero with an ε₂ under 2, or under 5 if that zero is sharp. The strongest peak of energy loss can lie far higher. Over 8 eV ε₁ often grazes zero, so the plasmon can be many eV wide, and another zero could have counted. Its energy hasn't been tested against measurement."], "values": {"unscreened_plasma_energy_of_free_electrons_eV": 2.3, "least_unscreened_plasma_energy_over_polarisations_eV": 2.11, "polarisation_of_plasmon_and_onset": "in the direction in which the crystal conducts best", "lowest_plasmon_eV": 11.22, "interband_onset_eV": null, "reflectance_percent": {"450 nm": 57, "550 nm": 63, "633 nm": 63, "650 nm": 63}, "permittivity_at_633_nm": {"ε1": -7.9, "ε2": 22}, "interband_ε2": {"0.5 eV": 83, "0.75 eV": 58, "1 eV": 48, "1.25 eV": 40, "1.5 eV": 32, "2 eV": 21, "3 eV": 11, "5 eV": 5.6}, "plasmonic_quality_−ε1/ε2_at_633_nm": 0.36, "colour_CIELAB": {"L*": 83, "a*": -1, "b*": 4, "C*": 4}, "sunlight_absorbed_by_an_opaque_piece_percent": 36, "daylight_through_a_10_nm_film_percent": 23, "width_of_hyperbolic_range_eV": 0.0, "absorption_of_a_small_sphere_in_water_um2_per_um3": {"400 to 700 nm": 18, "700 to 1350 nm": 4.1}, "mean_interband_ε2_from_800_to_2500_nm": 50}, "structure": {"cell": {"a": 8.98, "b": 14.266, "c": 6.395, "beta": 120.64}, "sites": [["La", "8f", 0.1223, 0.1916, 0.0836], ["La", "8f", 0.2282, 0.4348, 0.3253], ["Ni", "4e", 0, 0.0079, 0.25], ["Ga", "4e", 0, 0.621, 0.25]], "relaxed_in": "r²SCAN", "starting_structure": "a guess, made by putting other elements into a known structure and scaling its cell"}, "ground_state": {"method": "r²SCAN", "program": "dft", "energy_above_hull_meV_per_atom": 47, "magnetic_order": "none"}, "notes_on_the_results": {"notes": ["The free electrons' plasma energy is 2.30 eV (2.6 along c, 2.2 perpendicular to the bc plane and 2.1 along b). The plasmon is given for light polarised in the direction in which the crystal conducts best. With the transitions between bands, the lowest plasmon lies at 11.22 eV, where that polarisation's ε₁ rises through zero and ε₂, with the free electrons' part, is 0.79.", "For light polarised in the direction in which the crystal conducts best, the ε₂ of the transitions between bands is already over 1 at 0.3 eV, the lowest energy that is looked at, so no onset is given. A clear window, in which it stays under 1 just above the plasmon, is looked for only where the plasmon lies under 5 eV.", "At 633 nm, depending on the polarisation, the reflectance runs from 62 to 64%, a contrast of 2 points.", "The absorption of a small sphere of it in water has no strong, clear peak between 0.5 and 5 eV, but rises to 97 μm² per μm³ by 5 eV. The sphere's plasmon needs ε₁ near −3.5 and a small ε₂.", "From 0.3 eV, the lowest energy that is looked at, to 1.14 eV, ε₁ is negative for one polarisation and positive for another. But to count as hyperbolic it has to be larger in size than ε₂ in both, and no such range is 0.05 eV wide. Within that stretch it comes nearest at 0.64 eV, where ε is −16 + 75i at 16° from c and 14 + 59i at 46° from a."]}, "run_times": {"this_property": ["r²SCAN single point with independent-particle optics (12 atoms, 175 k-points, 279 bands, k·p interpolation between the k-points): 2.7 min on 16 vCPUs (Intel Xeon)."]}}